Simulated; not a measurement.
{"material": "amorphous Zr₆₅Au₁₃Ni₁₂Si₁₀", "nominal_atomic_percent": {"Au": 13.0, "Ni": 12.0, "Si": 10.0, "Zr": 65.0}, "how_its_cells_were_made": "The learned potential PET-MAD-S 1.6 cooled 6 melts of about 100 atoms (starting temperature 2300 to 2700 K) at 25 to 30 K/ps, with its pressure corrected to DFT's, to 45% of their starting temperature, and then to 300 K in a few ps. VASP, in r²SCAN at one k-point, without spin, then relaxed each glass's atoms and volume at 0 K. So fast a quench leaves more disorder than a real glass has, and the composition may really crystallise or unmix.", "cell": "Number 3 of 6. One cell's values scatter about the glass's.", "atoms_in_the_cell": {"Au": 12, "Ni": 12, "Si": 10, "Zr": 64}, "structure": {"method": "A learned potential's quench, relaxed in r²SCAN by VASP.", "cubic_cell_side_angstrom": 12.505, "positions_angstrom": {"Au": [[5.13, 5.75, 10.42], [7.66, 6.76, 6.27], [4.39, 0.14, 2.43], [3.82, 4.1, 2.28], [5.01, 7.32, 4.91], [0.9, 9.12, 12.35], [12.42, 3.52, 0.79], [5.39, 0.04, 9.92], [6.92, 5.32, 2.16], [5.01, 11.75, 5.73], [0.17, 0.04, 3.36], [1.34, 2.72, 4.69]], "Ni": [[10.76, 5.06, 2.86], [9.61, 4.09, 11.39], [10.13, 11.89, 12.01], [6.0, 8.16, 10.49], [0.4, 5.37, 7.82], [12.07, 0.71, 0.94], [10.09, 6.65, 10.19], [3.84, 6.0, 0.29], [7.03, 3.88, 10.11], [7.54, 6.14, 8.97], [4.42, 3.48, 6.83], [3.23, 8.71, 1.1]], "Si": [[10.16, 9.17, 3.36], [6.6, 12.37, 1.01], [8.6, 1.86, 3.79], [10.75, 11.45, 6.69], [2.63, 8.55, 8.53], [1.43, 0.77, 12.09], [7.62, 8.79, 11.92], [2.15, 9.39, 3.28], [11.67, 2.42, 8.31], [1.18, 7.42, 4.48]], "Zr": [[7.95, 6.03, 11.48], [10.28, 8.86, 11.65], [8.18, 10.2, 1.62], [6.44, 9.47, 6.03], [6.8, 4.3, 7.44], [11.24, 2.46, 3.39], [2.76, 11.2, 10.5], [2.23, 11.2, 1.19], [5.25, 10.36, 12.15], [9.91, 11.85, 4.2], [5.11, 7.1, 7.84], [9.02, 3.73, 1.36], [12.42, 9.97, 4.91], [1.07, 10.76, 7.83], [7.62, 1.92, 11.72], [0.78, 5.06, 3.08], [2.33, 3.37, 11.47], [9.26, 0.66, 1.48], [7.88, 11.56, 7.34], [12.21, 4.64, 10.07], [0.38, 7.72, 7.03], [4.83, 9.9, 2.98], [11.08, 5.86, 0.14], [4.0, 2.04, 4.59], [7.98, 11.34, 10.88], [12.45, 7.92, 2.09], [4.96, 10.08, 8.67], [0.34, 7.82, 10.0], [9.6, 1.73, 6.41], [7.52, 8.0, 3.73], [10.94, 6.84, 4.61], [9.48, 9.11, 6.04], [10.06, 6.5, 7.73], [7.03, 12.05, 3.82], [0.07, 0.82, 6.28], [1.98, 1.97, 1.96], [6.57, 1.85, 5.77], [5.62, 4.7, 4.56], [7.43, 1.48, 8.76], [7.86, 8.7, 8.92], [2.48, 11.84, 4.6], [3.52, 0.46, 7.61], [3.28, 6.84, 2.82], [12.3, 11.3, 10.99], [4.23, 1.04, 12.25], [3.06, 9.06, 5.89], [4.59, 2.91, 9.43], [1.91, 3.13, 7.55], [3.47, 8.13, 11.07], [11.65, 4.16, 6.07], [10.26, 0.1, 9.07], [6.32, 2.33, 2.36], [9.43, 3.79, 8.93], [2.65, 5.5, 5.82], [1.45, 6.15, 0.0], [11.17, 1.91, 11.34], [10.77, 9.5, 8.65], [2.55, 5.72, 9.22], [11.46, 10.83, 1.57], [8.77, 4.48, 4.69], [9.17, 7.24, 1.61], [5.79, 7.58, 0.98], [1.23, 1.08, 9.46], [5.42, 3.97, 12.47]]}}, "density": {"method": "The volume that VASP's r²SCAN gave after the learned potential's quench.", "known_error": "Against 31 measured amorphous metals it was 3% high on average, and its root-mean-square error in a change was 9%.", "g_per_cm3": 7.8}, "resistivity": {"method": "Calculated by the Kubo–Greenwood formula, in r²SCAN without spin, by our plane-wave PAW DFT code, at 500 eV on a shifted 3×3×3 mesh. The formula's delta function is broadened to a half-width of 0.1 eV at 1/e of its height. The conductivity is averaged over the axes. The structure is VASP's relaxed one, with no thermal motion, so the temperature enters only by the Fermi function. Spin–orbit coupling, localisation beyond the cell, and a real sample's impurities, voids and surfaces are left out.", "known_error": "It narrowly missed our bar on 93 measured amorphous metals with under 40% of Mn, Fe and Co. It was about 10% low on average, and the root-mean-square error of the logarithm was 26% (32% among films), against 53% for one constant. By a split made afterwards, the 71 that are based on transition metals give 21% against 28%, with 83% of clearly different pairs in the right order, where our bar is 85%. All ten that measure over 300 µΩ cm came out at 0.4 to 0.7 of that. Only one of the 93 held nitrogen, and none was a boride or phosphide of an early transition metal.", "cautions": ["Some of these results are doubtful; see the notes after them."], "at_300_k_microohm_cm": 199.0, "at_other_broadenings_microohm_cm": {"0.05 eV": 206.0, "0.2 eV": 192.0, "0.4 eV": 180.0}, "notes_on_the_results": {"cautions": ["In this cell, the program found no broadening at which the conductivity is level at 300 K.", "Among the checked alloys that were calculated at 100 to 200 µΩ cm, one constant did as well as this method (22%), so a small difference from another such alloy may not be real."]}}, "density_of_states": {"method": "Our sums over the same levels, in r²SCAN without spin, by our plane-wave PAW DFT code, each broadened by exp(−x²/s²) with s = 0.15 eV, and counting both spins.", "known_error": "It wasn't checked against measurements. A measured Sommerfeld coefficient is larger than the bare one, by the electrons' coupling to vibrations and spins.", "at_the_fermi_level_per_ev_and_atom": 0.85}, "run_times": ["r²SCAN ground state and Kubo–Greenwood sums in our DFT code (98 atoms): 359 s on 16 vCPUs (AMD EPYC)."]}